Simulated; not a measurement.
{"formula": "SrTiO3", "space_group": "R-3", "property": "spin–orbit splittings at the band edges", "method": {"name": "r²SCAN with spin–orbit coupling", "program": "dft", "known_error": "In our tests on 11 semiconductors with no atom heavier than tellurium, r²SCAN's split-off energies were typically 5% under the measured ones (in Carrier and Wei, arXiv:cond-mat/0403409), while its gaps are usually too narrow, and its spin splittings have had only one test against measurement (Sakano et al., arXiv:1205.3005)."}, "notes": ["The bands, and so the gap, were made self-consistent with spin–orbit coupling, with no atom moved.", "The crystal has an inversion, which with time reversal keeps every level twofold, so no band's spins are split.", "Coordinates of k are in the reciprocal axes of the conventional cell.", "The remaining notes are on the crystal's structure and ground state.", "In a wide-gap oxide of Ti, V, Nb, Ta, Mo or W, the gap in r²SCAN is typically 0 to 15% below the measured edge of absorption, by our tests."], "caution": "The crystal's structure or ground state is in some doubt; see the notes after the results.", "structure": {"cell": {"a": 5.378, "c": 15.838}, "sites": [["Sr", "6c", 0, 0, 0.131], ["Ti", "6c", 0, 0, 0.3468], ["O", "18f", 0.007, 0.4199, 0.9276]], "relaxed_in": "r²SCAN", "starting_structure": "a calculated one from the Open Quantum Materials Database"}, "values": {"r²SCAN_gap_without_the_coupling_eV": 4.13, "r²SCAN_gap_with_the_coupling_eV": 4.13, "valence_top_at": "near k = (0.02, 0.34, 0.93)", "conduction_bottom_at": "zone-boundary point k = (0, 0.5, 1)", "valence_spin_splitting_meV": 0, "valence_spin_splitting_coefficient_α_eV_Å": 0, "conduction_spin_splitting_meV": 0, "conduction_spin_splitting_coefficient_α_eV_Å": 0}, "measured": ["Measured on SrTiO3 (Pm-3m): band gap 3.2 eV (powder, photoelectrochemical photocurrent spectrum).", "Measured on SrTiO3 (cubic perovskite, Pm-3m): band gap 3.2 eV.", "Measured on SrTiO3 (perovskite): band gap 3.2 eV (n-type anode, band-gap light photon energy)."], "ground_state": {"method": "r²SCAN", "program": "dft", "energy_above_hull_meV_per_atom": 126, "magnetic_order": "none"}, "notes_on_the_results": {"notes": ["Without the coupling, neither edge is a threefold level that lies clear of the other bands, so no split-off energy is given.", "The remaining notes are on the crystal's structure and ground state.", "The crystal lies 126 meV per atom above another structure of this formula, one from the Materials Project in space group I4/mcm."]}, "run_times": {"this_property": ["r²SCAN+SOC single point with band energies (10 atoms, 81 k-points, with a search for the band edges over many further k-points): 10 s on 16 vCPUs (AMD EPYC)."]}}